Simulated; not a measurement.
{"formula": "MnCoCuZn", "space_group": "F-43m", "property": "magnetocrystalline anisotropy and orbital moments", "method": {"name": "r²SCAN with spin–orbit coupling, by second variation with a local stand-in for r²SCAN's exchange–correlation kernel in the spins' response", "program": "dft", "known_error": "We haven't tested its orbital moments against measurements."}, "notes": ["These values belong to the calculated collinear order, which may well not be the real one, and another order would have others.", "Orbital moments are means over a site's atoms, within atomic spheres, in second variation, and positive where parallel to the atom's spin.", "The finest k-mesh has 729 points, with 41 empty bands and a smearing of 0.1 eV.", "The remaining notes are on the crystal's structure and ground state.", "r²SCAN puts the magnetic metals Cr, Fe and Co too low in energy beside many of their compounds, so one that has been made can seem unstable, most of all where that element is among its competing phases.", "r²SCAN can give a metal moments that are too large, or that the real one lacks, and can choose the wrong order."], "structure": {"cell": {"a": 5.818}, "sites": [["Mn", "4a", 0, 0, 0], ["Co", "4c", 0.25, 0.25, 0.25], ["Cu", "4d", 0.75, 0.75, 0.75], ["Zn", "4b", 0.5, 0.5, 0.5]], "relaxed_in": "r²SCAN", "starting_structure": "a calculated one from the Open Quantum Materials Database"}, "values": {"anisotropy_constant_MJ_per_m3": null, "spin_magnetisation_T": 1.21, "orbital_moments_μB": {"spins along a": {"Mn": 0.007, "Co": 0.053, "Cu": 0.008}}}, "ground_state": {"method": "r²SCAN", "program": "dft", "energy_above_hull_meV_per_atom": 73, "magnetic_order": "ferromagnetic"}, "notes_on_the_results": {"notes": ["Spin–orbit coupling is added to the collinear state by second variation. In r²SCAN the spin moments within atomic spheres are Mn 3.56, Co 1.57, Cu 0.12, Zn −0.06 μB.", "The crystal and its order are cubic, so to second order in the coupling no direction is favoured. The fourth-order constant that is left isn't calculated. In a metal it is usually some hundredths of a MJ/m³, but can be much more where an atom has a large orbital moment."]}, "run_times": {"this_property": ["r²SCAN single point with force-theorem magnetic anisotropy (4 atoms, 9×9×9 k-mesh, spin-polarised): 41 s on 4 vCPUs (Intel Xeon)."]}}